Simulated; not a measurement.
{"formula": "Sr2GaSbAs", "space_group": "P2_1/m", "property": "plasma frequency and Fermi velocity", "method": {"name": "r²SCAN+rVV10", "program": "The DFT code and BoltzTraP2 26.3.1", "known_error": "In our tests on 28 metals, its plasma frequencies missed the measured ones by 13% in the median and were mostly too high, most of all in the magnets Fe and FeSn, at 1.7 and 2.6 times the measured."}, "notes": ["BoltzTraP2 interpolated the bands from 480 irreducible k-points. The sums over the Fermi surface are at 300 K, without spin–orbit coupling. The plasma frequency is Drude's, unscreened. All electrons are taken to have one mean free path λ, which isn't calculated. Correlations that make electrons heavier are left out."], "values": {"plasma_frequency_eV": 2.25, "rms_fermi_velocity_1e5_m_per_s": 3.84, "resistivity_times_mean_free_path_1e-16_ohm_m2": 38.7, "lowest_plasma_frequency_eV": 0.68, "highest_plasma_frequency_eV": 3.47, "resistivity_times_mean_free_path_along_best_axis_1e-16_ohm_m2": 16.6, "resistivity_times_mean_free_path_along_worst_axis_1e-16_ohm_m2": 407}, "structure": {"cell": {"a": 7.442, "b": 4.428, "c": 9.806, "beta": 107.13}, "sites": [["Sr", "2e", 0.2118, 0.25, 0.4032], ["Sr", "2e", 0.2407, 0.25, 0.9842], ["Ga", "2e", 0.5047, 0.25, 0.7721], ["Sb", "2e", 0.7061, 0.25, 0.3098], ["As", "2e", 0.8353, 0.25, 0.814]], "relaxed_in": "r²SCAN+rVV10", "starting_structure": "a calculated one from the Alexandria database"}, "ground_state": {"method": "r²SCAN+rVV10", "program": "dft", "energy_above_hull_meV_per_atom": 120, "magnetic_order": "none"}, "notes_on_the_results": {"notes": ["The plasma frequency is 3.47 eV along b, 1.65 at 3° from a and 0.68 at 3° from the normal to the ab plane, with a root mean square of 2.25. On their own k-mesh, these sums have 0.41 states per eV and atom at the Fermi level.", "The resistivity times λ is 16.6 × 10⁻¹⁶ Ω m² along b, 68.4 at 3° from a and 407 at 3° from the normal to the ab plane, with a harmonic mean of 38.7."]}, "run_times": {"this_property": ["r²SCAN+rVV10 single point with band energies, 5 runs (10 atoms, 144 k-points): from 15 s (bands at 198 k-points) to 21 s (bands at 320 k-points) on 16 vCPUs (AMD EPYC), summing to 92 s.", "BoltzTraP2, band interpolation and Boltzmann transport, 3 runs (10 atoms, 3 bands): from 3 s (74 irreducible k-points) to 3 s (480 irreducible k-points) on 4 vCPUs (AMD EPYC), summing to 9 s.", "Together these used 25 vCPU-minutes."]}}